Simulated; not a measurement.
{"formula": "Rb2MnIr3O12", "space_group": "R-3m", "property": "band gap", "method": {"name": "HSE06, without phonons or spin–orbit coupling", "program": "dft", "known_error": "In our tests on 44 magnetic insulators of 3d metals, HSE06 missed the measured gap, mostly an edge of absorption, by 0.7 eV on average, and was usually too wide."}, "notes": ["The least direct gap is taken within one spin.", "HSE06 with spin–orbit coupling isn't set up here for magnets.", "Spin–orbit coupling, which is left out, may change this gap.", "Coordinates of k are in the reciprocal axes of the conventional cell.", "The remaining notes are on the crystal's structure and ground state.", "Without a U, r²SCAN can turn an insulating oxide or halide with moments into a metal.", "The magnetic orders were compared without spin–orbit coupling, which is strong on Ir, and can change which is lowest.", "r²SCAN can give a metal moments that are too large, or that the real one lacks, and can choose the wrong order."], "caution": "Some of these results are doubtful; see the notes after them.", "structure": {"cell": {"a": 7.104, "c": 17.117}, "sites": [["Rb", "6c", 0, 0, 0.37], ["Mn", "3a", 0, 0, 0], ["Ir", "9d", 0.5, 0, 0.5], ["O", "18h", 0.1246, 0.8754, 0.9386], ["O", "18h", 0.1304, 0.8696, 0.1935]], "relaxed_in": "r²SCAN", "starting_structure": "a calculated one from the Alexandria database"}, "values": {"band_gap_eV": 0.3, "gap_type": "between opposite spins", "valence_top_at": "Γ", "conduction_bottom_at": "Γ", "least_direct_gap_eV": 1.03, "least_direct_gap_at": "zone-boundary point k = (0.5, 0, 0.5)", "band_gap_with_spin_orbit_eV": null}, "ground_state": {"method": "r²SCAN", "program": "dft", "energy_above_hull_meV_per_atom": 33, "band_gap_eV": 0.0, "band_gap_with_spin_orbit_eV": 0.0, "magnetic_order": "ferrimagnetic"}, "notes_on_the_results": {"notes": ["The valence top is in the majority spin, and the conduction bottom in the other.", "HSE06 can hold up moments and open a false gap in a compound of a 4d or 5d metal that is really a metal, as many ruthenates and molybdates are."]}, "run_times": {"this_property": ["HSE06 single point with band energies, 2 runs (18 atoms, 4×4×4 k-mesh, bands at 4 k-points, spin-polarised): 2.7 to 3.3 min each on 16 vCPUs (Intel Xeon).", "PBEsol+U single point, 8 runs (18 atoms, 2×2×2 k-mesh, spin-polarised): 6 to 16 s each on 4 vCPUs (Intel Xeon), summing to 96 s.", "PBEsol+U search for the lowest filling of the orbitals (18 atoms, 2×2×2 k-mesh, spin-polarised, light settings): 18 s on 4 vCPUs (Intel Xeon).", "Together these used 1.7 vCPU-hours."]}}